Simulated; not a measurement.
{"material": "amorphous SiO₂/largely crystalline HfO₂ with an oxide layer of 75% Ba and 25% Lu", "family": "dipole layers between amorphous silica and largely crystalline hafnia", "design": {"dopant": "Ba", "codopant": "Lu", "share": 25}, "added_cations_1e14_per_cm2": {"Ba": 5.44, "Lu": 1.81}, "method": "Learned potentials made this structure. NEP89 quenched the two films, and PET-MAD relaxed them, and then, with every mass set to 25 u, melted the middle of the stack at 5000 K, held it at 3200 K for 4.5 ps, cooled it to 1400 K in 9 ps and then to 100 K, and relaxed it. r²SCAN at 500 eV (PAW, Γ point, dipole correction) then relaxed it for up to 12 steps, towards 0.12 eV/Å. Atoms tagged 0 stayed where the potentials put them, and those tagged 2 moved as one body. The undoped stacks' and crystalline oxides' values were calculated beforehand in the DFT code, with the same PAW files. A threshold shift is the vacuum step of a blank, which is the same stack with a layer of HfO₂, less this stack's.", "check_against_measurements": "This method missed its check: for six elements, differences between mean shifts were 0.32 V off, where 0.25 was allowed and predicting no change gives 0.44. That supports a large change's direction, and not its size. The other quantities are unchecked. No measured shift was compared for Ba. No measured shift was compared for Lu.", "limits": "There is no silicon channel, gate metal or fixed charge, and the layer was put at the interface by hand. The potentials have no explicit long-range electrostatics. PET-MAD's energies favour large dipoles more than r²SCAN's do, so it probably exaggerates differences between layers. The slab's free faces can set its gap. The melt's height is fixed by an assumed volume for each oxide, which the added thickness mostly repeats.", "note": "This is one small glass. Its step scatters from glass to glass by 0.6 to 1.2 V, depending on the layer, so only the mean of many is a prediction. A state's shares are as the DFT code divides it among the atoms, and another division would give other shares.", "zero_of_the_shifts": "The blank only adds HfO₂ to HfO₂, which should shift nothing, yet its vacuum step lies 0.26 ± 0.05 V from that of the stack with no layer, for an unknown cause. So the zero of these shifts is unsure by about that much, and those from the blank were mostly more negative than the measured ones.", "threshold_shift_of_all_cells_V": {"mean": -1.091, "standard_error": 0.083, "cells": 128, "mean_from_the_stack_with_no_layer": -0.827}, "r2SCAN": {"vacuum_step_hafnia_less_silica_eV": 0.277, "slab_gap_eV": 3.236, "highest_filled_state_shares": {"O": 0.92, "Si": 0.0, "Hf": 0.04, "Lu": 0.03, "Ba": 0.0}, "lowest_empty_state_shares": {"O": 0.65, "Si": 0.29, "Hf": 0.0, "Lu": 0.01, "Ba": 0.05}, "threshold_shift_V": -2.135, "largest_force_left_eV_per_angstrom": 0.081, "dopants": {"Ba": {"effective_coordination_number": 4.81, "oxygen_bond_angstrom": 2.639, "share_of_its_oxygens_on_Si": 0.27, "share_of_its_oxygens_on_Hf": 0.73}, "Lu": {"effective_coordination_number": 5.61, "oxygen_bond_angstrom": 2.206, "share_of_its_oxygens_on_Si": 0.08, "share_of_its_oxygens_on_Hf": 0.92}}, "Si_O_Si_bridges": 46, "oxygens_on_one_Si": 4, "O_O_bonds": 0}, "structure_from_the_learned_potentials": {"cell_angstrom": [10.5, 10.5, 30.0], "elements": "O O Si O Si O O O O O Si Si O O O O O O O Si O O Si O O O O O Si O O O O Si O Si O Si O O Si O O O Si O O O Si O Si Si Si Si Si O O O O O O O O O Si Si Si Si O Si O Si Hf O O O Hf Hf O O O O O O Hf Hf O O O O O O O O O O O O O O O Hf Hf O O Hf Hf O O Hf Hf O O O Hf O O Hf Hf Hf O Hf O O O O O Hf O O Hf Hf O Hf O O O O Hf Hf O O Hf Hf O Lu Ba Lu Ba Ba O O O O Ba Ba O Ba O O O", "tags": "00010011011110000011101100110101000001010110010010111111110011111000000011221221212122212111122122222211211112222122112211212112221121111212111211111111111111111", "positions_angstrom": [[3.497, 2.172, 6.494], [4.709, 10.22, 8.821], [0.591, 2.062, 8.856], [7.344, 2.504, 9.284], [2.102, 1.363, 6.504], [1.678, 7.81, 5.396], [0.37, 2.752, 10.373], [3.365, 3.706, 11.614], [9.574, 1.588, 8.512], [8.643, 0.739, 10.809], [7.079, 3.958, 9.867], [10.121, 4.183, 10.854], [5.944, 3.986, 10.991], [1.025, 2.388, 5.839], [9.637, 4.157, 6.587], [4.038, 8.484, 6.048], [7.383, 0.137, 8.463], [5.687, 0.768, 6.654], [4.852, 8.376, 10.871], [4.664, 4.723, 11.715], [0.017, 5.706, 10.306], [10.448, 8.305, 9.129], [4.565, 1.025, 9.766], [8.509, 4.273, 10.604], [1.365, 6.654, 7.777], [8.922, 6.267, 8.208], [8.563, 7.502, 10.715], [2.355, 7.799, 10.064], [2.509, 8.99, 6.154], [8.623, 9.49, 12.671], [2.26, 10.498, 5.629], [3.215, 1.246, 10.665], [4.19, 7.248, 8.425], [8.236, 1.189, 9.331], [9.948, 6.637, 5.861], [6.011, 10.142, 7.795], [7.526, 5.428, 6.167], [3.94, 7.332, 10.022], [5.747, 3.474, 6.569], [5.45, 9.836, 13.031], [4.978, 2.168, 7.108], [9.182, 7.034, 13.324], [10.428, 3.986, 12.464], [4.911, 2.234, 8.752], [9.001, 5.64, 6.716], [6.698, 7.64, 12.633], [5.216, 6.1, 6.529], [1.629, 1.094, 8.053], [0.337, 2.632, 13.34], [0.963, 3.523, 8.216], [5.168, 8.291, 12.488], [9.581, 6.916, 9.575], [5.686, 0.819, 12.461], [3.154, 2.183, 12.031], [8.309, 7.885, 12.314], [4.14, 5.903, 10.709], [5.046, 5.047, 13.192], [1.791, 2.023, 12.867], [6.573, 4.87, 8.622], [2.074, 9.091, 7.707], [7.167, 1.217, 13.023], [5.757, 0.892, 10.863], [9.747, 1.414, 13.125], [4.429, 1.711, 12.985], [8.57, 0.585, 12.402], [6.244, 4.941, 7.015], [4.938, 7.596, 7.057], [1.471, 7.997, 8.702], [6.199, 8.6, 7.329], [1.042, 6.544, 6.178], [1.518, 5.007, 5.894], [0.704, 3.779, 6.614], [10.0, 9.028, 20.502], [6.373, 10.226, 18.884], [6.363, 6.485, 22.789], [9.863, 3.962, 22.599], [6.338, 3.764, 20.51], [8.113, 5.369, 23.081], [8.109, 9.248, 24.534], [7.783, 6.758, 17.009], [6.363, 3.96, 22.597], [8.149, 5.068, 20.886], [2.863, 6.484, 22.79], [1.086, 2.645, 20.627], [4.612, 5.37, 23.081], [1.111, 0.122, 23.066], [8.116, 6.81, 24.601], [8.208, 2.454, 20.674], [9.862, 1.241, 22.781], [4.527, 10.374, 20.952], [1.186, 7.816, 20.814], [5.061, 4.661, 16.345], [4.656, 5.056, 20.945], [4.61, 9.249, 24.538], [4.613, 6.809, 24.604], [9.844, 2.351, 18.661], [6.36, 9.212, 22.585], [4.611, 3.996, 24.55], [9.863, 6.487, 22.779], [4.611, 1.554, 24.595], [9.863, 9.215, 22.583], [6.364, 7.959, 24.171], [8.181, 6.161, 18.843], [6.531, 2.315, 18.912], [2.863, 9.21, 22.584], [2.223, 9.414, 17.025], [9.824, 3.687, 20.455], [4.609, 2.633, 20.567], [9.791, 7.574, 19.06], [1.112, 5.37, 23.079], [9.863, 7.957, 24.166], [1.113, 3.996, 24.552], [1.112, 1.553, 24.597], [7.205, 7.542, 19.822], [2.863, 7.958, 24.172], [2.862, 1.236, 22.779], [2.622, 5.176, 18.812], [8.111, 0.956, 19.183], [9.863, 2.703, 24.179], [6.362, 2.702, 24.177], [9.986, 5.035, 18.865], [1.134, 1.213, 19.157], [8.111, 3.995, 24.553], [2.12, 7.924, 18.41], [2.861, 3.96, 22.596], [8.257, 0.69, 17.047], [9.93, 10.294, 18.979], [4.611, 0.12, 23.065], [1.108, 6.808, 24.601], [6.362, 1.237, 22.783], [6.296, 3.409, 17.159], [2.931, 3.858, 20.387], [8.112, 1.553, 24.599], [2.853, 9.004, 20.447], [1.086, 10.392, 20.896], [4.962, 1.872, 16.869], [1.109, 5.143, 20.974], [1.111, 9.248, 24.537], [1.055, 6.359, 19.351], [8.112, 0.123, 23.066], [8.134, 10.12, 20.872], [4.478, 7.942, 20.154], [6.162, 9.03, 20.494], [2.862, 2.702, 24.175], [3.968, 7.726, 13.319], [4.593, 1.177, 19.056], [9.331, 8.763, 16.691], [9.642, 2.185, 16.535], [7.142, 5.47, 14.473], [4.678, 6.716, 17.907], [1.136, 0.804, 17.043], [2.761, 2.472, 18.759], [1.128, 8.53, 15.634], [6.574, 4.809, 18.723], [2.861, 3.267, 16.294], [6.01, 10.377, 15.829], [4.047, 9.161, 16.541], [1.514, 7.335, 13.472], [7.928, 3.408, 16.078], [2.775, 10.365, 18.925], [0.393, 2.981, 14.897]]}, "structure_after_r2SCAN": {"cell_angstrom": [10.5, 10.5, 30.0], "elements": "O O Si O Si O O O O O Si Si O O O O O O O Si O O Si O O O O O Si O O O O Si O Si O Si O O Si O O O Si O O O Si O Si Si Si Si Si O O O O O O O O O Si Si Si Si O Si O Si Hf O O O Hf Hf O O O O O O Hf Hf O O O O O O O O O O O O O O O Hf Hf O O Hf Hf O O Hf Hf O O O Hf O O Hf Hf Hf O Hf O O O O O Hf O O Hf Hf O Hf O O O O Hf Hf O O Hf Hf O Lu Ba Lu Ba Ba O O O O Ba Ba O Ba O O O", "tags": "00010011011110000011101100110101000001010110010010111111110011111000000011221221212122212111122122222211211112222122112211212112221121111212111211111111111111111", "positions_angstrom": [[3.497, 2.172, 6.494], [4.709, 10.22, 8.821], [0.591, 2.062, 8.856], [7.346, 2.509, 9.308], [2.102, 1.363, 6.504], [1.678, 7.81, 5.396], [0.362, 2.747, 10.361], [3.339, 3.644, 11.488], [9.574, 1.588, 8.512], [8.652, 0.696, 10.794], [7.067, 3.965, 9.881], [10.111, 4.163, 10.849], [5.956, 4.045, 11.03], [1.025, 2.388, 5.839], [9.637, 4.157, 6.587], [4.038, 8.484, 6.048], [7.383, 0.137, 8.463], [5.687, 0.768, 6.654], [4.989, 8.323, 10.726], [4.588, 4.716, 11.672], [0.023, 5.69, 10.312], [10.448, 8.305, 9.129], [4.575, 1.016, 9.756], [8.502, 4.277, 10.615], [1.365, 6.654, 7.777], [8.922, 6.267, 8.208], [8.547, 7.465, 10.711], [2.363, 7.811, 10.055], [2.509, 8.99, 6.154], [8.54, 9.424, 12.664], [2.26, 10.498, 5.629], [3.195, 1.18, 10.598], [4.19, 7.248, 8.425], [8.236, 1.189, 9.331], [9.948, 6.637, 5.861], [6.011, 10.142, 7.795], [7.526, 5.428, 6.167], [3.941, 7.328, 10.008], [5.747, 3.474, 6.569], [5.455, 9.793, 12.926], [4.978, 2.168, 7.108], [9.143, 6.932, 13.313], [10.424, 3.924, 12.458], [4.911, 2.234, 8.752], [9.001, 5.64, 6.716], [6.66, 7.565, 12.624], [5.216, 6.1, 6.529], [1.629, 1.094, 8.053], [0.358, 2.527, 13.274], [0.963, 3.523, 8.216], [5.171, 8.261, 12.362], [9.579, 6.914, 9.581], [5.678, 0.803, 12.458], [3.148, 2.126, 11.942], [8.275, 7.804, 12.325], [4.057, 5.866, 10.642], [4.814, 5.076, 13.168], [1.771, 1.919, 12.716], [6.573, 4.87, 8.622], [2.074, 9.091, 7.707], [7.166, 1.214, 12.971], [5.75, 0.92, 10.855], [9.76, 1.305, 13.103], [4.397, 1.692, 12.936], [8.541, 0.515, 12.387], [6.244, 4.941, 7.015], [4.938, 7.596, 7.057], [1.471, 7.997, 8.702], [6.199, 8.6, 7.329], [1.042, 6.544, 6.178], [1.518, 5.007, 5.894], [0.704, 3.779, 6.614], [10.14, 8.117, 19.984], [6.555, 9.314, 18.367], [6.518, 5.568, 22.275], [10.018, 3.045, 22.085], [6.491, 2.882, 20.004], [8.268, 4.452, 22.567], [8.263, 8.331, 24.021], [7.839, 5.992, 16.554], [6.518, 3.043, 22.083], [8.308, 4.174, 20.368], [3.017, 5.567, 22.277], [1.242, 1.732, 20.138], [4.767, 4.453, 22.567], [1.266, -0.795, 22.553], [8.271, 5.892, 24.087], [8.37, 1.561, 20.2], [10.017, 0.324, 22.267], [4.687, 9.468, 20.435], [1.326, 6.9, 20.314], [5.306, 3.723, 15.833], [4.808, 4.17, 20.398], [4.765, 8.332, 24.025], [4.767, 5.892, 24.09], [10.006, 1.479, 18.22], [6.514, 8.296, 22.072], [4.766, 3.078, 24.036], [10.018, 5.57, 22.265], [4.765, 0.637, 24.082], [10.018, 8.298, 22.07], [6.518, 7.042, 23.658], [8.341, 5.295, 18.352], [6.684, 1.424, 18.449], [3.017, 8.293, 22.071], [2.431, 8.507, 16.59], [9.978, 2.804, 19.963], [4.766, 1.739, 20.093], [9.976, 6.687, 18.502], [1.266, 4.453, 22.566], [10.018, 7.04, 23.652], [1.268, 3.079, 24.038], [1.267, 0.636, 24.084], [7.482, 6.672, 19.441], [3.017, 7.042, 23.658], [3.016, 0.319, 22.266], [2.747, 4.24, 18.28], [8.276, 0.088, 18.717], [10.017, 1.786, 23.665], [6.517, 1.785, 23.663], [10.118, 4.15, 18.352], [1.288, 0.314, 18.68], [8.266, 3.078, 24.04], [2.325, 7.018, 17.967], [3.015, 3.043, 22.082], [8.401, -0.053, 16.571], [10.078, 9.406, 18.471], [4.765, -0.797, 22.551], [1.262, 5.891, 24.087], [6.517, 0.32, 22.269], [6.514, 2.463, 16.66], [3.084, 2.946, 19.891], [8.267, 0.636, 24.086], [3.009, 8.074, 19.95], [1.238, 9.468, 20.377], [5.176, 0.919, 16.363], [1.257, 4.234, 20.453], [1.266, 8.331, 24.024], [1.201, 5.455, 18.841], [8.267, -0.794, 22.552], [8.295, 9.248, 20.372], [4.663, 7.048, 19.663], [6.338, 8.136, 19.998], [3.017, 1.785, 23.661], [3.858, 7.746, 13.015], [4.758, 0.276, 18.592], [9.497, 7.952, 16.149], [9.841, 1.418, 16.124], [7.2, 4.876, 14.248], [4.8, 5.74, 17.489], [1.282, -0.031, 16.524], [2.935, 1.552, 18.287], [1.29, 7.58, 15.279], [6.767, 3.913, 18.198], [3.07, 2.377, 15.88], [6.255, 9.317, 15.585], [4.226, 8.133, 16.138], [1.701, 6.56, 13.143], [8.15, 2.679, 15.624], [2.927, 9.467, 18.428], [0.551, 2.8, 14.816]]}, "run_times": ["melt and quench of 2 cells with the learned potential PET-MAD, 64 runs (161 atoms): 1,954 to 5,116 s each on 4 vCPUs (AMD EPYC, Intel Xeon).", "r²SCAN relaxation, 128 runs (161 atoms): 110 to 1,022 s each on 16 vCPUs (AMD EPYC, Intel Xeon).", "HSE06 single point, 4 runs (161 atoms): 421 to 685 s each on 16 vCPUs (AMD EPYC, Intel Xeon)."]}